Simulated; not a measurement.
{"formula": "C7H12ClNO6", "space_group": "P-1", "property": "band gap", "method": {"name": "HSE06, without phonons or spin–orbit coupling, but for the values that name the coupling", "program": "dft", "known_error": "In our tests on crystals of molecules or rare-gas atoms, HSE06's gap was 2 to 4.6 eV narrower than our G₀W₀'s and 3.8 narrower than one measured band gap, though 0.3 above one edge of absorption."}, "notes": ["Coordinates of k are in the reciprocal axes of the conventional cell."], "values": {"band_gap_eV": 4.02, "gap_type": "direct", "valence_top_at": "zone-boundary point k = (0.5, 0, 0)", "conduction_bottom_at": "zone-boundary point k = (0.5, 0, 0)", "least_direct_gap_eV": 4.02, "band_gap_with_spin_orbit_eV": 4.02}, "structure": {"cell": {"a": 5.783, "b": 7.87, "c": 10.686, "alpha": 97.6, "beta": 95.21, "gamma": 94.48}, "sites": [["C", "2i", 0.0371, 0.2287, 0.0005], ["C", "2i", 0.077, 0.6263, 0.7621], ["C", "2i", 0.0949, 0.1535, 0.8769], ["C", "2i", 0.1157, 0.2758, 0.2279], ["C", "2i", 0.1736, 0.2067, 0.1117], ["C", "2i", 0.1591, 0.6751, 0.9891], ["C", "2i", 0.2149, 0.6031, 0.8704], ["H", "2i", 0.0176, 0.8497, 0.3938], ["H", "2i", 0.1312, 0.7162, 0.4637], ["H", "2i", 0.1502, 0.2285, 0.4153], ["H", "2i", 0.2481, 0.488, 0.6448], ["H", "2i", 0.2355, 0.7025, 0.1668], ["H", "2i", 0.3245, 0.1338, 0.104], ["H", "2i", 0.3465, 0.377, 0.3816], ["H", "2i", 0.3131, 0.0282, 0.7887], ["H", "2i", 0.2823, 0.9324, 0.5829], ["H", "2i", 0.373, 0.1676, 0.3351], ["H", "2i", 0.3635, 0.5273, 0.8649], ["H", "2i", 0.4569, 0.0959, 0.6346], ["O", "2i", 0.0255, 0.833, 0.2235], ["O", "2i", 0.0548, 0.8218, 0.4796], ["O", "2i", 0.114, 0.5597, 0.6442], ["O", "2i", 0.2818, 0.0684, 0.8781], ["O", "2i", 0.2955, 0.646, 0.0899], ["O", "2i", 0.4071, 0.9789, 0.6508], ["N", "2i", 0.2543, 0.2597, 0.3453], ["Cl", "2i", 0.4746, 0.6444, 0.3792]], "relaxed_in": "r²SCAN+rVV10", "starting_structure": "a measured one from the Crystallography Open Database"}, "ground_state": {"method": "r²SCAN+rVV10", "program": "dft", "energy_above_hull_meV_per_atom": 110, "band_gap_eV": 3.24, "magnetic_order": "none"}, "notes_on_the_results": {"notes": ["Spin–orbit coupling doesn't change the gap in r²SCAN on this structure, and so is taken not to change HSE06's.", "The remaining notes are on the crystal's structure and ground state.", "Its volume ends 7% smaller than in the measured structure from which it began. The calculation leaves out thermal and zero-point expansion."]}, "run_times": {"this_property": ["HSE06 single point with band energies (54 atoms, 12 k-points, bands at 4 k-points): 20 s on 16 vCPUs (AMD EPYC).", "r²SCAN single point, 2 runs (54 atoms): 5 s (24 k-points) and 15 s (84 k-points) on 16 vCPUs (AMD EPYC).", "r²SCAN single point with band energies, 3 runs (54 atoms, 24 k-points): from 11 s (bands at 30 k-points) to 15 s (bands at 81 k-points) on 16 vCPUs (AMD EPYC), summing to 39 s.", "r²SCAN+SOC single point with band energies (54 atoms, 24 k-points, with a search for the band edges over many further k-points): 22 s on 16 vCPUs (AMD EPYC).", "Together these used 27 vCPU-minutes.", "Of these, the runs added for a study of the band edges with spin–orbit coupling (methods run: r²SCAN, r²SCAN+SOC) used 22 vCPU-minutes.", "A calculation may also rest on runs that weren't added for it."]}}